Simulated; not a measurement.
{"formula": "CdS", "space_group": "R3m", "property": "large polarons", "method": {"name": "r²SCAN+rVV10, by Fröhlich's model and Feynman's solution of it, from the band masses, the Born charges and the vibrations at Γ, with the response to a field in r²SCAN", "program": "dft", "known_error": "In our tests on six simple semiconductors and halides, the electrons' coupling lay within 20% of the value that follows from measurements in five (listed by Devreese, arXiv:cond-mat/0004497) and was half of it in CuCl (whose measured phonon we took from memory), and holes, edges of d or f bands and compounds of Pb, Bi or Po weren't tested."}, "notes": ["Masses are in electron masses, at the polar phonons' energy from each band edge, and α is the Fröhlich coupling. The model leaves out short-range forces, which can trap a carrier whatever its α.", "The remaining notes are on the crystal's structure and ground state.", "The gap in r²SCAN+rVV10 is typically 20 to 30% too narrow, by our tests."], "structure": {"cell": {"a": 4.14, "c": 40.48}, "sites": [["Cd", "3a", 0, 0, 0], ["Cd", "3a", 0, 0, 0.1667], ["Cd", "3a", 0, 0, 0.4167], ["Cd", "3a", 0, 0, 0.5833], ["S", "3a", 0, 0, 0.0626], ["S", "3a", 0, 0, 0.2293], ["S", "3a", 0, 0, 0.4794], ["S", "3a", 0, 0, 0.646]], "relaxed_in": "r²SCAN+rVV10", "starting_structure": "a calculated one from the Alexandria database"}, "values": {"electron_frohlich_coupling": 0.531, "electron_polaron_binding_meV": 20, "electron_polaron_mass_m_e": 0.17, "hole_frohlich_coupling": 1.27, "hole_polaron_binding_meV": 48, "hole_polaron_mass_m_e": 1.3, "mean_longitudinal_polar_phonon_meV": 37}, "ground_state": {"method": "r²SCAN+rVV10", "program": "dft", "energy_above_hull_meV_per_atom": 0, "magnetic_order": "none"}, "notes_on_the_results": {"notes": ["ε∞ is 5.44 and ε₀ is 8.81, and 1/ε∞ − 1/ε₀, as a mean over directions, is 0.0703. The longitudinal polar modes that screen most lie at about 37 meV.", "Electrons, at Γ: the conductivity mass is 0.15, and α uses ⟨√m⟩² = 0.15. Summed over the polar modes, α is 0.53, and with a mean phonon of 37 meV the length √(ħ/2mω) is 25.8 Å. The polaron is bound by 19.7 meV, and its mass is 0.17.", "Holes, at Γ: the conductivity mass is 1.0, and α uses ⟨√m⟩² = 0.88, over 3 bands. Summed over the polar modes, α is 1.27, and with a mean phonon of 37 meV the length √(ħ/2mω) is 10.8 Å. The polaron is bound by 47.6 meV, and its mass is 1.3. By direction and band, the masses run from about 0.14 to 2.1 or more, so one mass stands for them only roughly."]}, "run_times": {"this_property": ["r²SCAN+rVV10 finite-difference Γ-point phonons with their ground state (8 atoms, 100 k-points): 25 s on 16 vCPUs (AMD EPYC).", "r²SCAN DFPT permittivity and Born charges with their ground state (8 atoms, 100 k-points, 200-point k-mesh for the density and further k-points of its own for the field's response): 27 s on 16 vCPUs (AMD EPYC).", "r²SCAN+rVV10 single point with band energies (8 atoms, 64 k-points, bands at 56 k-points): 27 s on 4 vCPUs (Intel Xeon).", "Together these used 16 vCPU-minutes."]}}